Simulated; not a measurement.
{"formula": "Ce6Si4S17", "space_group": "P-1", "property": "a calculation that gave no result", "of": "relaxed structure and ground state", "method": {"name": "vdW-DF2", "program": "VASP 6.6.1", "in_general": "The crystal is relaxed with density functional theory in VASP, a plane-wave PAW code, using vdW-DF2, a nonlocal van der Waals functional, with spin. DFT starts from a learned potential's guess (PET-MAD or PET-OMat) where that lies near the starting structure, and from the starting structure too where the guess goes far. A few collinear magnetic orders are tried wherever a moment survives, and the relaxation keeps the starting symmetry unless such an order lowers it. All this is at 0 K, for perfectly ordered crystals, without zero-point energy, spin–orbit coupling or a Hubbard U. VASP gives the energies, forces and stresses, and our own optimiser moves the atoms and the cell, with the stress corrected for the finite cutoff."}, "notes": ["Its times may leave out other runs that it had begun."], "structure": {"relaxed_in": null, "starting_structure": "a measured one from the Crystallography Open Database", "before_relaxation": {"space_group": "P-1", "cell": {"a": 8.958, "b": 10.002, "c": 14.265, "alpha": 82.19, "beta": 86.89, "gamma": 89.51}, "sites": [["Ce", "2i", 0.0225, 0.2687, 0.4591], ["Ce", "2i", 0.0816, 0.5789, 0.1666], ["Ce", "2i", 0.1061, 0.8846, 0.8183], ["Ce", "2i", 0.3303, 0.9135, 0.3421], ["Ce", "2i", 0.372, 0.569, 0.6733], ["Ce", "2i", 0.4467, 0.2395, 0.0006], ["Si", "2i", 0.2311, 0.9382, 0.0987], ["Si", "2i", 0.25, 0, 0.5846], ["Si", "2i", 0.2513, 0.559, 0.9227], ["Si", "2i", 0.2735, 0.5567, 0.3949], ["S", "2i", 0.0097, 0.8719, 0.1133], ["S", "2i", 0.0137, 0.9964, 0.6229], ["S", "2i", 0.0422, 0.6473, 0.9524], ["S", "2i", 0.0718, 0.6453, 0.721], ["S", "2i", 0.1059, 0.7, 0.346], ["S", "2i", 0.1841, 0.4821, 0.5327], ["S", "2i", 0.2477, 0.1134, 0.1681], ["S", "2i", 0.2585, 0.3851, 0.8502], ["S", "2i", 0.2946, 0.8095, 0.5402], ["S", "2i", 0.2972, 0.4107, 0.3047], ["S", "2i", 0.3117, 0.1351, 0.4627], ["S", "2i", 0.3215, 0.9808, 0.9572], ["S", "2i", 0.3407, 0.5015, 0.0567], ["S", "2i", 0.3555, 0.0297, 0.7074], ["S", "2i", 0.3674, 0.7844, 0.1666], ["S", "2i", 0.3855, 0.7114, 0.8395], ["S", "2i", 0.4818, 0.652, 0.3981]]}}, "notes_on_the_results": {"notes": ["The electrons did not reach self-consistency."]}, "run_times": {"this_calculation": ["The learned potential PET-MAD, first guess at the structure, which DFT may not use (54 atoms): 14 s on 4 vCPUs (Intel Xeon).", "VASP, vdW-DF2 single point, with its SCF unconverged, 2 runs (54 atoms, 4 k-points, spin-polarised, light settings): 1.9 to 2.4 h each on 32 vCPUs.", "VASP, check of an input that wasn't run, unfinished: 2 s on 32 vCPUs (AMD EPYC).", "Together these used 138 vCPU-hours."]}}